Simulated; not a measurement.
{"material": "amorphous SiO₂/largely crystalline HfO₂ with an oxide layer of 75% Pa and 25% B", "family": "dipole layers between amorphous silica and largely crystalline hafnia", "design": {"dopant": "B", "codopant": "Pa", "share": 75}, "added_cations_1e14_per_cm2": {"B": 1.81, "Pa": 5.44}, "method": "Learned potentials made this structure. NEP89 quenched the two films, and PET-MAD relaxed them, and then, with every mass set to 25 u, melted the middle of the stack at 5000 K, held it at 3200 K for 4.5 ps, cooled it to 1400 K in 9 ps and then to 100 K, and relaxed it. r²SCAN at 500 eV (PAW, Γ point, dipole correction) then relaxed it for up to 12 steps, towards 0.12 eV/Å. Atoms tagged 0 stayed where the potentials put them, and those tagged 2 moved as one body. The undoped stacks' and crystalline oxides' values were calculated beforehand in the DFT code, with the same PAW files. A threshold shift is the vacuum step of a blank, which is the same stack with a layer of HfO₂, less this stack's.", "check_against_measurements": "This method missed its check: for six elements, differences between mean shifts were 0.32 V off, where 0.25 was allowed and predicting no change gives 0.44. That supports a large change's direction, and not its size. The other quantities are unchecked. No measured shift was compared for B. No measured shift was compared for Pa.", "limits": "There is no silicon channel, gate metal or fixed charge, and the layer was put at the interface by hand. The potentials have no explicit long-range electrostatics. PET-MAD's energies favour large dipoles more than r²SCAN's do, so it probably exaggerates differences between layers. The slab's free faces can set its gap. The melt's height is fixed by an assumed volume for each oxide, which the added thickness mostly repeats.", "note": "This is one small glass. Its step scatters from glass to glass by 0.6 to 1.2 V, depending on the layer, so only the mean of many is a prediction. A state's shares are as the DFT code divides it among the atoms, and another division would give other shares.", "zero_of_the_shifts": "The blank only adds HfO₂ to HfO₂, which should shift nothing, yet its vacuum step lies 0.26 ± 0.05 V from that of the stack with no layer, for an unknown cause. So the zero of these shifts is unsure by about that much, and those from the blank were mostly more negative than the measured ones. This layer's mean shift is negative from the blank and positive from the stack with no layer, so the calculation doesn't show which way it moves a threshold.", "threshold_shift_of_all_cells_V": {"mean": -0.244, "standard_error": 0.064, "cells": 126, "mean_from_the_stack_with_no_layer": 0.022}, "r2SCAN": {"vacuum_step_hafnia_less_silica_eV": -0.841, "slab_gap_eV": 2.474, "highest_filled_state_shares": {"O": 0.95, "Si": 0.0, "Hf": 0.04, "Pa": 0.0, "B": 0.0}, "lowest_empty_state_shares": {"O": 0.12, "Si": 0.0, "Hf": 0.01, "Pa": 0.87, "B": 0.0}, "threshold_shift_V": -0.836, "largest_force_left_eV_per_angstrom": 0.108, "dopants": {"B": {"effective_coordination_number": 2.97, "oxygen_bond_angstrom": 1.362, "share_of_its_oxygens_on_Si": 0.17, "share_of_its_oxygens_on_Hf": 0.5}, "Pa": {"effective_coordination_number": 5.3, "oxygen_bond_angstrom": 2.163, "share_of_its_oxygens_on_Si": 0.36, "share_of_its_oxygens_on_Hf": 0.46}}, "Si_O_Si_bridges": 41, "oxygens_on_one_Si": 14, "O_O_bonds": 0}, "structure_from_the_learned_potentials": {"cell_angstrom": [10.5, 10.5, 29.0], "elements": "O O O O Si O O Si Si Si O O Si O O O O Si Si O O O O O Si Si O Si O O O O O Si Si Si O Si Si Si Si O O O O O O Si O O O O O O O O O O Si Si Si O O Si O O Si O O O Si O O O Hf O O Hf O O O Hf O O Hf O Hf Hf O O O O Hf Hf Hf O O O Hf Hf O O O O O O O Hf Hf Hf Hf O O Hf Hf O O O O Hf O O Hf Hf O Hf O Hf O O O Hf O O O O O O Hf O O O O O Pa O O Pa O O O Pa O O Pa O O O O Pa O O O O O O Pa B B O", "tags": "01001011111001110110111010011010100000000111001001101010000100000110111021211212122221222112111221122222221111111222111112112112121212122222121111111111111111111111111111", "positions_angstrom": [[6.782, 2.084, 7.288], [2.61, 0.192, 16.381], [2.41, 1.189, 8.086], [6.141, 0.869, 5.049], [7.069, 6.318, 10.841], [6.708, 7.78, 6.317], [9.122, 7.273, 17.78], [9.079, 1.407, 11.615], [9.347, 6.246, 8.936], [5.454, 9.588, 13.36], [1.796, 7.756, 13.112], [4.824, 8.987, 5.17], [7.979, 6.825, 6.735], [3.877, 9.365, 13.83], [4.602, 6.426, 9.26], [10.286, 6.765, 10.138], [10.348, 5.186, 7.97], [3.147, 10.496, 9.183], [4.736, 7.882, 9.987], [9.706, 1.882, 7.691], [3.01, 0.652, 10.644], [8.103, 6.728, 12.026], [6.318, 7.707, 10.397], [5.014, 4.557, 7.486], [6.024, 1.137, 11.217], [10.426, 5.354, 6.355], [1.465, 5.712, 5.903], [2.034, 1.137, 15.208], [2.036, 9.315, 9.154], [2.702, 5.34, 8.181], [0.514, 9.224, 11.436], [10.083, 3.88, 5.798], [3.074, 2.096, 14.403], [9.359, 0.531, 8.525], [7.016, 2.098, 5.676], [4.957, 0.007, 5.777], [5.346, 5.989, 5.227], [6.513, 0.741, 8.145], [1.21, 9.049, 7.809], [5.143, 7.518, 5.837], [9.977, 2.309, 6.144], [4.426, 9.346, 9.265], [9.361, 2.93, 12.047], [5.966, 5.253, 11.555], [9.336, 6.486, 5.86], [7.905, 10.429, 8.164], [5.904, 1.117, 9.593], [2.366, 6.455, 7.054], [0.948, 1.643, 5.81], [3.701, 7.968, 11.24], [7.54, 0.942, 11.626], [7.331, 5.355, 6.924], [7.842, 4.566, 13.907], [8.602, 1.874, 5.336], [4.136, 3.973, 10.106], [1.222, 7.476, 7.599], [6.362, 3.542, 5.275], [3.753, 7.246, 6.7], [2.174, 0.802, 6.49], [4.866, 4.006, 11.585], [5.979, 4.816, 6.205], [10.334, 9.829, 8.084], [5.356, 10.391, 7.374], [4.13, 4.898, 8.802], [1.809, 9.721, 6.461], [3.857, 4.092, 12.855], [2.807, 3.694, 14.058], [3.577, 0.885, 5.669], [9.569, 0.95, 10.107], [2.829, 4.603, 15.473], [10.141, 10.255, 14.189], [8.545, 7.534, 8.055], [7.737, 5.468, 22.125], [9.555, 0.121, 15.648], [2.485, 6.587, 22.422], [5.915, 5.032, 15.828], [7.88, 7.21, 15.249], [9.487, 1.336, 22.423], [3.524, 4.704, 18.908], [7.734, 7.994, 21.933], [10.196, 6.102, 13.833], [4.235, 4.003, 23.522], [4.227, 2.747, 21.938], [5.985, 7.96, 23.884], [2.484, 1.338, 22.423], [9.366, 1.514, 20.39], [5.987, 6.586, 22.416], [4.234, 9.252, 23.52], [2.488, 5.153, 23.951], [10.014, 5.261, 16.233], [6.178, 0.117, 16.662], [0.732, 7.994, 21.935], [7.668, 3.122, 19.838], [6.821, 3.476, 16.599], [4.514, 3.167, 19.722], [5.988, 5.152, 23.945], [0.733, 2.744, 21.94], [2.049, 9.035, 19.097], [2.583, 0.49, 18.375], [5.986, 1.336, 22.421], [9.486, 2.708, 23.893], [2.483, 7.96, 23.891], [5.985, 10.4, 23.948], [2.486, 10.402, 23.949], [4.235, 0.221, 22.129], [7.735, 2.744, 21.937], [0.577, 0.915, 18.389], [9.785, 1.602, 16.921], [9.679, 5.227, 18.293], [2.3, 4.219, 17.457], [0.885, 7.515, 19.664], [5.725, 2.649, 18.138], [1.256, 7.817, 15.971], [0.735, 9.249, 23.52], [7.736, 9.248, 23.518], [9.486, 10.399, 23.95], [5.966, 7.023, 20.282], [2.58, 6.792, 20.36], [6.084, 1.541, 20.307], [6.435, 0.496, 18.557], [3.028, 2.436, 17.853], [7.736, 0.219, 22.131], [9.756, 7.165, 15.763], [7.706, 7.703, 19.37], [9.484, 7.957, 23.888], [0.456, 2.453, 19.868], [1.121, 6.017, 18.387], [7.737, 4.002, 23.518], [9.478, 6.82, 20.185], [9.484, 5.151, 23.947], [3.855, 7.397, 17.458], [0.736, 4.0, 23.524], [2.444, 1.643, 20.227], [5.984, 2.711, 23.889], [4.135, 6.446, 13.796], [0.736, 0.217, 22.13], [0.737, 5.466, 22.131], [2.484, 2.711, 23.895], [9.487, 6.585, 22.418], [4.227, 7.996, 21.935], [8.728, 2.958, 15.862], [4.234, 5.47, 22.13], [8.097, 1.76, 18.144], [6.042, 4.194, 20.305], [2.507, 9.53, 12.043], [9.646, 0.566, 12.902], [7.613, 9.585, 19.329], [4.2, 7.999, 19.556], [5.211, 10.415, 11.94], [6.128, 7.798, 17.932], [6.114, 2.107, 15.378], [2.953, 7.383, 15.021], [1.292, 3.848, 13.5], [6.169, 8.19, 13.116], [6.359, 6.353, 14.221], [9.548, 4.037, 20.009], [0.859, 2.158, 15.693], [9.838, 8.674, 14.054], [5.57, 2.581, 11.733], [9.715, 3.912, 14.026], [7.99, 5.613, 9.679], [6.288, 0.028, 14.32], [0.434, 3.478, 18.013], [7.794, 4.522, 18.179], [1.298, 0.067, 14.134], [4.486, 10.115, 18.942], [10.184, 7.438, 12.189], [5.17, 7.661, 16.987], [6.166, 0.767, 15.467], [5.219, 7.842, 15.662]]}, "structure_after_r2SCAN": {"cell_angstrom": [10.5, 10.5, 29.0], "elements": "O O O O Si O O Si Si Si O O Si O O O O Si Si O O O O O Si Si O Si O O O O O Si Si Si O Si Si Si Si O O O O O O Si O O O O O O O O O O Si Si Si O O Si O O Si O O O Si O O O Hf O O Hf O O O Hf O O Hf O Hf Hf O O O O Hf Hf Hf O O O Hf Hf O O O O O O O Hf Hf Hf Hf O O Hf Hf O O O O Hf O O Hf Hf O Hf O Hf O O O Hf O O O O O O Hf O O O O O Pa O O Pa O O O Pa O O Pa O O O O Pa O O O O O O Pa B B O", "tags": "01001011111001110110111010011010100000000111001001101010000100000110111021211212122221222112111221122222221111111222111112112112121212122222121111111111111111111111111111", "positions_angstrom": [[6.782, 2.084, 7.288], [2.826, 0.186, 16.239], [2.41, 1.189, 8.086], [6.141, 0.869, 5.049], [7.186, 6.322, 10.81], [6.708, 7.78, 6.317], [9.41, 7.246, 17.66], [9.144, 1.365, 11.613], [9.394, 6.261, 8.911], [5.613, 9.588, 13.326], [1.995, 7.745, 13.061], [4.824, 8.987, 5.17], [7.979, 6.825, 6.735], [4.048, 9.322, 13.82], [4.624, 6.422, 9.237], [10.347, 6.83, 10.078], [10.348, 5.186, 7.97], [3.174, 10.495, 9.158], [4.823, 7.868, 9.952], [9.706, 1.882, 7.691], [3.079, 0.648, 10.619], [8.238, 6.731, 11.986], [6.417, 7.684, 10.317], [5.014, 4.557, 7.486], [6.088, 1.132, 11.205], [10.426, 5.354, 6.355], [1.465, 5.712, 5.903], [2.235, 1.14, 15.091], [2.064, 9.312, 9.139], [2.702, 5.34, 8.181], [0.691, 9.207, 11.473], [10.083, 3.88, 5.798], [3.28, 2.114, 14.31], [9.359, 0.531, 8.525], [7.016, 2.098, 5.676], [4.957, 0.007, 5.777], [5.346, 5.989, 5.227], [6.513, 0.741, 8.145], [1.21, 9.049, 7.809], [5.143, 7.518, 5.837], [9.977, 2.309, 6.144], [4.448, 9.322, 9.251], [9.464, 2.866, 12.092], [6.099, 5.25, 11.514], [9.336, 6.486, 5.86], [7.905, 10.429, 8.164], [5.918, 1.121, 9.589], [2.366, 6.455, 7.054], [0.948, 1.643, 5.81], [3.857, 7.932, 11.251], [7.603, 0.902, 11.6], [7.331, 5.355, 6.924], [8.037, 4.583, 13.896], [8.602, 1.874, 5.336], [4.209, 3.966, 10.094], [1.222, 7.476, 7.599], [6.362, 3.542, 5.275], [3.753, 7.246, 6.7], [2.174, 0.802, 6.49], [4.992, 4.016, 11.538], [5.979, 4.816, 6.205], [10.334, 9.829, 8.084], [5.356, 10.391, 7.374], [4.13, 4.898, 8.802], [1.809, 9.721, 6.461], [3.995, 4.142, 12.796], [2.967, 3.704, 13.981], [3.577, 0.885, 5.669], [9.613, 0.937, 10.096], [3.024, 4.644, 15.372], [10.341, 10.231, 14.132], [8.545, 7.534, 8.055], [8.083, 5.444, 22.008], [9.829, 0.082, 15.618], [2.831, 6.563, 22.305], [6.15, 5.127, 15.823], [8.131, 7.24, 15.173], [9.833, 1.311, 22.306], [3.787, 4.65, 18.866], [8.081, 7.97, 21.816], [10.369, 6.067, 13.717], [4.581, 3.979, 23.405], [4.573, 2.722, 21.822], [6.332, 7.935, 23.768], [2.831, 1.314, 22.306], [9.726, 1.487, 20.272], [6.334, 6.561, 22.3], [4.581, 9.228, 23.403], [2.834, 5.129, 23.835], [10.273, 5.222, 16.114], [6.383, 0.177, 16.543], [1.078, 7.969, 21.819], [8.005, 3.095, 19.747], [7.052, 3.527, 16.501], [4.841, 3.157, 19.646], [6.335, 5.127, 23.829], [1.08, 2.72, 21.824], [2.395, 9.005, 18.981], [2.888, 0.486, 18.246], [6.333, 1.312, 22.305], [9.832, 2.684, 23.777], [2.829, 7.936, 23.774], [6.332, 10.376, 23.832], [2.833, 10.378, 23.833], [4.581, 0.197, 22.013], [8.081, 2.719, 21.821], [0.893, 0.9, 18.287], [10.055, 1.587, 16.876], [9.975, 5.193, 18.208], [2.583, 4.228, 17.39], [1.212, 7.506, 19.57], [5.994, 2.65, 18.022], [1.511, 7.745, 15.876], [1.082, 9.225, 23.404], [8.082, 9.224, 23.402], [9.833, 10.374, 23.833], [6.289, 7.026, 20.17], [2.922, 6.804, 20.236], [6.419, 1.517, 20.186], [6.728, 0.487, 18.438], [3.266, 2.419, 17.675], [8.083, 0.195, 22.015], [10.015, 7.143, 15.681], [8.015, 7.694, 19.256], [9.831, 7.933, 23.771], [0.799, 2.441, 19.765], [1.412, 5.989, 18.302], [8.084, 3.978, 23.402], [9.803, 6.809, 20.055], [9.831, 5.127, 23.831], [4.155, 7.325, 17.386], [1.083, 3.976, 23.408], [2.796, 1.625, 20.096], [6.331, 2.687, 23.773], [4.428, 6.408, 13.749], [1.083, 0.193, 22.014], [1.084, 5.442, 22.015], [2.831, 2.686, 23.778], [9.834, 6.56, 22.302], [4.573, 7.972, 21.819], [8.962, 2.919, 15.793], [4.581, 5.446, 22.014], [8.383, 1.727, 18.075], [6.38, 4.164, 20.212], [2.703, 9.511, 12.023], [9.71, 0.493, 12.881], [7.912, 9.567, 19.198], [4.527, 8.014, 19.468], [5.259, 10.407, 11.913], [6.406, 7.809, 17.834], [6.295, 2.188, 15.273], [3.223, 7.322, 14.946], [1.464, 3.842, 13.404], [6.392, 8.234, 13.067], [6.641, 6.366, 14.147], [9.884, 4.022, 19.917], [1.039, 2.148, 15.541], [10.078, 8.643, 14.006], [5.682, 2.588, 11.72], [9.902, 3.884, 14.023], [8.083, 5.58, 9.661], [6.426, 0.116, 14.207], [0.714, 3.456, 17.89], [8.103, 4.493, 18.085], [1.488, 0.09, 13.988], [4.784, 10.104, 18.833], [10.364, 7.429, 12.142], [5.448, 7.62, 16.896], [6.341, 0.846, 15.362], [5.485, 7.821, 15.569]]}, "run_times": ["melt and quench of 2 cells with the learned potential PET-MAD, 64 runs (170 atoms): 2,174 to 5,826 s each on 4 vCPUs (AMD EPYC, Intel Xeon).", "r²SCAN relaxation, 128 runs (170 atoms): 224 to 2,794 s each on 16 vCPUs (AMD EPYC, Intel Xeon).", "HSE06 single point, 4 runs (170 atoms): 547 to 1,471 s each on 16 vCPUs (AMD EPYC, Intel Xeon)."]}